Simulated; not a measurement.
{"formula": "ScPd5Pt6", "space_group": "Immm", "property": "orbital make-up of the electronic states", "method": {"name": "r²SCAN, with Löwdin's projections of the states", "program": "our DFT code", "known_error": "In our tests on 61 crystals, our DFT code and VASP agreed within 0.05 eV on a centre and 1 point on a share nine times in ten, but another choice of orbitals often changes a share by 10 to 60% of itself, and typically moves a centre by 0.1 eV, or by 0.3 for an early metal's d and 0.7 for a metal's p."}, "notes": ["Our DFT code projects the states on free atoms' orbitals, made orthogonal by Löwdin's method, and our own script averages over energy, so counts and shares are approximate.", "A shell's centre is the mean energy of the middle 80% of its filled states, over all its element's atoms, and its marks are the means around their 10% and 90% points. Its count includes its share of the bonds, so a formally empty shell has one too.", "Energies are from the Fermi level, and states are counted down to −12 eV, or −17 for Sc 3d. A shell may have gaps between its marks, so its centre is a mean and needn't be a level. Weight in a distant band can pull a mark far out, and the centre too.", "Densities of states are of both spins, and are converged to about 5%, except beside narrow peaks and in dips. Those at the Fermi level are averaged over about 0.1 eV, so beside a steep edge they take in its tail.", "The rest of the states lies in shells that aren't named, such as most elements' outer s, or in no orbital, as between the atoms. Most metals' empty p shells aren't projected on, so their neighbours' counts and shares take in part of that weight.", "The d shell of Sc is wide enough to take in part of the neighbours' states, so its weight in the filled states and at the Fermi level can be too high.", "These states are calculated without spin–orbit coupling, which would split Pt 5d."], "structure": {"cell": {"a": 3.912, "b": 7.979, "c": 11.77}, "sites": [["Sc", "2a", 0, 0, 0], ["Pd", "2d", 0.5, 0, 0.5], ["Pd", "4i", 0, 0, 0.3345], ["Pd", "4j", 0.5, 0, 0.165], ["Pt", "4h", 0, 0.2508, 0.5], ["Pt", "8l", 0, 0.2496, 0.1665]], "relaxed_in": "r²SCAN", "starting_structure": "a calculated one from the Alexandria database"}, "values": {"filled_shells": {"Sc 3d": {"electrons_per_atom": 1.8, "centre_eV": -3.0, "lower_mark_eV": -5.5, "upper_mark_eV": -0.8}, "Pd 4d": {"electrons_per_atom": 9.3, "centre_eV": -2.75, "lower_mark_eV": -5.1, "upper_mark_eV": -0.6}, "Pt 5d": {"electrons_per_atom": 9.0, "centre_eV": -3.1, "lower_mark_eV": -5.3, "upper_mark_eV": -0.7}}, "states_at_the_fermi_level_per_eV_per_atom": 1.3, "mean_states_per_eV_per_atom_in_ranges_from_the_fermi_level": {"−1.5 to 0 eV": 1.38, "−0.3 to 0 eV": 1.5, "0 to 0.3 eV": 0.9, "0 to 1.5 eV": 0.46}, "shares_at_the_fermi_level_percent": {"Pt 5d": 51, "Pd 4d": 41, "Sc 3d": 1, "the rest": 7}, "states_at_the_fermi_level_per_eV_per_atom_of_its_element": {"Sc 3d": 0.16, "Pd 4d": 1.28, "Pt 5d": 1.34}}, "ground_state": {"method": "r²SCAN", "program": "our DFT code", "energy_above_hull_meV_per_atom": 24, "magnetic_order": "none"}, "notes_on_the_results": {"notes": ["Within 1.5 eV of the Fermi level the density of states, per eV and atom and averaged over about 0.1 eV, is highest (1.58) at −0.20 eV. Within 1.5 eV of the Fermi level it is lowest (0.23) at +1.45 eV."]}, "run_times": {"this_property": ["Our DFT code, r²SCAN single point with density of states (12 atoms, 10×10×10 k-mesh, 19×19×19 k-mesh for the density of states): 5.1 min on 16 vCPUs (Intel Xeon)."]}}